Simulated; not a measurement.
{"series": "The ions of CuH₂₋ₙ(acac)ₙ, in the gas", "what_changes": "the number of H ligands that acac replaces, n", "about": "These values are gathered from the members' own records, and the series may have further members that aren't given here. A pair of members is compared in the methods that have both. The methods disagree on it if two put it in opposite orders, each by more than any stated margin, and it's otherwise too close to tell if one is within that margin. Signs are counted likewise. A percentage is null where the mean size is within the margin. Agreement between methods doesn't show that they're right.", "quantities": [{"quantity": "the vertical ionisation energy, in eV", "methods_and_checks": ["Single points in PySCF, in a triple-zeta basis with diffuse functions (quadruple zeta for CCSD(T)), on ωB97X-D3(BJ) structures, with a shared spin–orbit shift and, unless the value is vertical, zero-point energy. A member may never have been made. The check that follows covers only the members that are marked as within it. On 24 measured vertical ionisation energies of transition metals' compounds (d⁰ and d¹⁰ halides and oxides, metallocenes and two carbonyls), ωB97M-V is off by a mean of 0.22 eV (2.3%), which passes the limit of 5% that was set beforehand, as do its trends."], "members": [{"member": "CuH2", "note": "In ωB97M-V, CuH2⁺ at the neutral's structure is a mixture of spins (⟨S²⟩ is 0.30, against 0.00 for a pure singlet), and no energy is corrected for that.", "ωB97M-V": 9.87, "PBE0-D3(BJ)": 9.85, "r²SCAN-D4": 9.83, "B2GP-PLYP-D3(BJ)": 9.25, "CCSD(T)": 9.54}, {"member": "CuH(acac)", "ωB97M-V": 8.8, "PBE0-D3(BJ)": 8.77, "r²SCAN-D4": 8.67, "B2GP-PLYP-D3(BJ)": 8.91}, {"member": "Cu(acac)2", "ωB97M-V": 8.27, "PBE0-D3(BJ)": 7.84, "r²SCAN-D4": 7.52, "B2GP-PLYP-D3(BJ)": 8.35}], "agreement": {"margin": 0.05, "all methods": {"on_each_member's_sign": {"agree": 3, "disagree": 0}, "on_each_pair's_order": {"agree": 3, "disagree": 0}}, "PBE0-D3(BJ) against ωB97M-V": {"on_each_member's_sign": {"agree": 3, "disagree": 0}, "on_each_pair's_order": {"agree": 3, "disagree": 0}, "mean_difference": -0.16, "mean_absolute_difference_as_percent_of_the_mean_size": 1.8, "mean_absolute_difference_in_changes_between_members_as_percent_of_their_mean_size": 25.6}, "r²SCAN-D4 against ωB97M-V": {"on_each_member's_sign": {"agree": 3, "disagree": 0}, "on_each_pair's_order": {"agree": 3, "disagree": 0}, "mean_difference": -0.307, "mean_absolute_difference_as_percent_of_the_mean_size": 3.4, "mean_absolute_difference_in_changes_between_members_as_percent_of_their_mean_size": 44.4}, "B2GP-PLYP-D3(BJ) against ωB97M-V": {"on_each_member's_sign": {"agree": 3, "disagree": 0}, "on_each_pair's_order": {"agree": 3, "disagree": 0}, "mean_difference": -0.143, "mean_absolute_difference_as_percent_of_the_mean_size": 3.0, "mean_absolute_difference_in_changes_between_members_as_percent_of_their_mean_size": 45.6}}}, {"quantity": "the adiabatic ionisation energy, in eV", "methods_and_checks": ["Single points in PySCF, in a triple-zeta basis with diffuse functions (quadruple zeta for CCSD(T)), on ωB97X-D3(BJ) structures, with a shared spin–orbit shift and, unless the value is vertical, zero-point energy. A member may never have been made. Each ion has the lowest form that any start reached. Other isomers weren't searched for, and may lie lower. The check that follows covers only the members that are marked as within it. On 23 measured adiabatic ionisation energies of transition metals' compounds (small oxides, carbonyls, Cp compounds and three monofluorides), ωB97M-V is off by a mean of 0.22 eV (2.9%), which passes the limit of 5% that was set beforehand, as do its trends."], "members": [{"member": "CuH2", "note": "CuH2⁺ has 1 new H–H contact at a bonding distance (0.78 Å). So this value isn't comparable with an intact ion's. The double hybrid lies 0.69 eV outside the other functionals' range for this value. Either side may be wrong, as where one determinant describes a species badly.", "ωB97M-V": 6.65, "PBE0-D3(BJ)": 6.82, "r²SCAN-D4": 7.33, "B2GP-PLYP-D3(BJ)": 5.95, "CCSD(T)": 6.52}, {"member": "CuH(acac)", "note": "CuH(acac)⁺ has 1 stretched or broken Cu–H bond (2.80 Å) and 1 new O–H contact at a bonding distance (0.97 Å). So this value isn't comparable with an intact ion's.", "ωB97M-V": 6.3, "PBE0-D3(BJ)": 6.47, "r²SCAN-D4": 6.99, "B2GP-PLYP-D3(BJ)": 5.76}, {"member": "Cu(acac)2", "note": "In r²SCAN-D4 the adiabatic ionisation energy is above the vertical one, by up to 0.11 eV in electronic energy, which a method's own lowest structures and states couldn't give. These are single points on ωB97X-D3(BJ)'s, so at least one of the two values is poor there. The singlet of Cu(acac)2⁺ lies too close to its triplet to be sure of its spin.", "ωB97M-V": 7.84, "PBE0-D3(BJ)": 7.75, "r²SCAN-D4": 7.58, "B2GP-PLYP-D3(BJ)": 7.93}], "agreement": {"margin": 0.05, "all methods": {"on_each_member's_sign": {"agree": 3, "disagree": 0}, "on_each_pair's_order": {"agree": 3, "disagree": 0}}, "PBE0-D3(BJ) against ωB97M-V": {"on_each_member's_sign": {"agree": 3, "disagree": 0}, "on_each_pair's_order": {"agree": 3, "disagree": 0}, "mean_difference": 0.0833, "mean_absolute_difference_as_percent_of_the_mean_size": 2.1, "mean_absolute_difference_in_changes_between_members_as_percent_of_their_mean_size": 16.9}, "r²SCAN-D4 against ωB97M-V": {"on_each_member's_sign": {"agree": 3, "disagree": 0}, "on_each_pair's_order": {"agree": 3, "disagree": 0}, "mean_difference": 0.37, "mean_absolute_difference_as_percent_of_the_mean_size": 7.8, "mean_absolute_difference_in_changes_between_members_as_percent_of_their_mean_size": 61.7}, "B2GP-PLYP-D3(BJ) against ωB97M-V": {"on_each_member's_sign": {"agree": 3, "disagree": 0}, "on_each_pair's_order": {"agree": 3, "disagree": 0}, "mean_difference": -0.383, "mean_absolute_difference_as_percent_of_the_mean_size": 6.4, "mean_absolute_difference_in_changes_between_members_as_percent_of_their_mean_size": 51.3}}}, {"quantity": "the adiabatic electron affinity, in eV", "methods_and_checks": ["Single points in PySCF, in a triple-zeta basis with diffuse functions (quadruple zeta for CCSD(T)), on ωB97X-D3(BJ) structures, with a shared spin–orbit shift and, unless the value is vertical, zero-point energy. A member may never have been made. Each ion has the lowest form that any start reached. Other isomers weren't searched for, and may lie lower. The check that follows covers only the members that are marked as within it. On 36 measured adiabatic electron affinities of transition metals' compounds (mostly oxides and carbonyls, with only two halides), ωB97M-V is off by a mean of 0.20 eV (9.8%), which passes the limit of 12% that was set beforehand, as do its trends."], "members": [{"member": "CuH2", "note": "The double hybrid lies 0.67 eV outside the other functionals' range for this value. Either side may be wrong, as where one determinant describes a species badly.", "ωB97M-V": 2.49, "PBE0-D3(BJ)": 2.37, "r²SCAN-D4": 2.33, "B2GP-PLYP-D3(BJ)": 3.16, "CCSD(T)": 2.59}, {"member": "CuH(acac)", "note": "The double hybrid lies 0.60 eV outside the other functionals' range for this value. Either side may be wrong, as where one determinant describes a species badly.", "ωB97M-V": 1.95, "PBE0-D3(BJ)": 1.79, "r²SCAN-D4": 1.74, "B2GP-PLYP-D3(BJ)": 2.55}, {"member": "Cu(acac)2", "ωB97M-V": 1.28, "PBE0-D3(BJ)": 1.11, "r²SCAN-D4": 1.0, "B2GP-PLYP-D3(BJ)": 1.77}], "agreement": {"margin": 0.05, "all methods": {"on_each_member's_sign": {"agree": 3, "disagree": 0}, "on_each_pair's_order": {"agree": 3, "disagree": 0}}, "PBE0-D3(BJ) against ωB97M-V": {"on_each_member's_sign": {"agree": 3, "disagree": 0}, "on_each_pair's_order": {"agree": 3, "disagree": 0}, "mean_difference": -0.15, "mean_absolute_difference_as_percent_of_the_mean_size": 7.9, "mean_absolute_difference_in_changes_between_members_as_percent_of_their_mean_size": 4.1}, "r²SCAN-D4 against ωB97M-V": {"on_each_member's_sign": {"agree": 3, "disagree": 0}, "on_each_pair's_order": {"agree": 3, "disagree": 0}, "mean_difference": -0.217, "mean_absolute_difference_as_percent_of_the_mean_size": 11.4, "mean_absolute_difference_in_changes_between_members_as_percent_of_their_mean_size": 9.9}, "B2GP-PLYP-D3(BJ) against ωB97M-V": {"on_each_member's_sign": {"agree": 3, "disagree": 0}, "on_each_pair's_order": {"agree": 3, "disagree": 0}, "mean_difference": 0.587, "mean_absolute_difference_as_percent_of_the_mean_size": 30.8, "mean_absolute_difference_in_changes_between_members_as_percent_of_their_mean_size": 14.9}}}, {"quantity": "the peak of the total cross section for ionisation by electrons, in Å²", "methods_and_checks": ["The binary-encounter-Bethe (BEB) model, on PySCF's Hartree–Fock orbitals with its threshold moved to DFT's ionisation energy, or on G₀W₀'s levels from ωB97X-D3(BJ). Both have core potentials beyond Ne. On 1 measured peak cross section of a transition metal's compound, BEB on Hartree–Fock's levels is off by 0.30 Å² (2.0%), but that is too few to judge."], "members": [{"member": "CuH2", "BEB on Hartree–Fock's levels": 4.01, "BEB on G₀W₀'s levels": 4.37}, {"member": "CuH(acac)", "BEB on Hartree–Fock's levels": 16.0, "BEB on G₀W₀'s levels": 18.4}, {"member": "Cu(acac)2", "BEB on Hartree–Fock's levels": 29.4, "BEB on G₀W₀'s levels": 34.5}], "agreement": {"BEB on G₀W₀'s levels against BEB on Hartree–Fock's levels": {"on_each_member's_sign": {"agree": 3, "disagree": 0}, "on_each_pair's_order": {"agree": 3, "disagree": 0}, "mean_difference": 2.62, "mean_absolute_difference_as_percent_of_the_mean_size": 15.9, "mean_absolute_difference_in_changes_between_members_as_percent_of_their_mean_size": 18.7}}}, {"quantity": "the mean static electronic polarisability, in Å³", "methods_and_checks": ["ωB97M-V without its VV10 term, in PySCF, with all electrons in x2c-TZVPPall and diffuse functions. The polarisability is the electronic part alone, from the dipole in small static fields. The check that follows covers only the members that are marked as within it. On 16 measured polarisabilities (of hydrides, halides, three metallocenes and OsO4), ωB97M-V is off by a mean of 0.31 Å³ (3.6%), which passes the limit of 6% that was set beforehand, as do its trends."], "members": [{"member": "CuH2", "ωB97M-V": 5.31}, {"member": "CuH(acac)", "ωB97M-V": 15.1}, {"member": "Cu(acac)2", "ωB97M-V": 25.3}]}]}